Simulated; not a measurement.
{"formula": "MnPt3Ga2", "space_group": "C2/m", "property": "magnetic ground state among collinear orders", "method": {"name": "r²SCAN", "program": "our DFT code", "known_error": "On metals of V to Ni other than oxides and halides in our tests, it told rightly whether a magnet has a net moment or is an antiferromagnet in 82 of 96, made strong magnets' net moments 14% too large on average, and gave moments to 13 of 22 that have no magnetic order. Its competing phases and elements may have used any of our builds. Put on one zero, their energies agreed within 0.13 meV per atom in nine of ten, but about one magnetic run in fifty ended in another state."}, "notes": ["The moments are spins alone, and a site's is that within a sphere whose radius is about 0.4 of its atom's shortest bond.", "A label such as Pt1 counts that element's sites, in the structure's order.", "The values with spin–orbit coupling rest on a further run, with no atom moved and the spins started along c. All the others leave it out.", "Plain r²SCAN's moments in the antiferromagnetic metals that we tested were about right where the measured ones are large, but 1 to 2 μB too high where those are about 2 μB or less. Plain r²SCAN also gives moments, small or large, to many metals that have no magnetic order."], "caution": "Some of these results are doubtful; see the notes after them.", "structure": {"cell": {"a": 8.348, "b": 4.055, "c": 10.788, "beta": 104.26}, "sites": [["Mn", "4i", 0.3334, 0, 0.3322], ["Pt", "4i", 0.0057, 0, 0.7494], ["Pt", "4i", 0.3313, 0, 0.5837], ["Pt", "4i", 0.3523, 0, 0.0718], ["Ga", "2a", 0, 0, 0], ["Ga", "2c", 0, 0, 0.5], ["Ga", "4i", 0.3267, 0, 0.8243]], "relaxed_in": "r²SCAN", "starting_structure": "a calculated one from the Alexandria database"}, "values": {"magnetic_order": "antiferromagnetic", "kind_of_order_is_decided_in_this_method": true, "net_moment_μB_per_formula_unit": 0.0, "site_moments_μB": {"Mn": [4.0, -4.0], "Pt1": [0.16, -0.16], "Pt2": [0.18, -0.18], "Pt3": [0.04, -0.04]}, "with_spin_orbit": {"sizes_of_spin_moments_μB": {"Mn": 3.98, "Pt": {"from": 0.04, "to": 0.18}}}, "without_it_on_the_same_k_points": {"sizes_of_spin_moments_μB": {"Mn": 3.99, "Pt": {"from": 0.04, "to": 0.18}}}, "list_of_orders": [{"order": "the ground state's order (spins opposed in none of the Mn–Mn pairs at 3.98 Å, none at 4.65 Å and all at 7.24 Å)", "energy_meV_per_magnetic_atom": -13.8}, {"order": "parallel spins", "energy_meV_per_magnetic_atom": 0}, {"order": "spins opposed in all of the Mn–Mn pairs at 3.98 Å, 1/3 at 4.65 Å and all at 7.24 Å", "energy_meV_per_magnetic_atom": 38}, {"order": "spins opposed in all of the Mn–Mn pairs at 3.98 Å, 1/3 at 4.65 Å and none at 7.24 Å", "energy_meV_per_magnetic_atom": 41}]}, "ground_state": {"method": "r²SCAN", "program": "our DFT code", "energy_above_hull_meV_per_atom": 81}, "repeats": [{"of": "relaxation and ground state", "report": ["VASP relaxed MnPt₃Ga₂ again in r²SCAN, from our DFT code's structure but with its own starting spins, with VASP's own PAW files and energies of the elements. Our DFT code's values are in brackets.", "It has space group C2/m, with a = 8.355 Å (8.348 Å), b = 4.058 Å (4.055 Å), c = 10.781 Å (10.788 Å), β = 104.34° (104.26°), and no atom shifted by more than 0.004 Å within the cell.", "Formation energy: −0.644 eV per atom (−0.644).", "Volume: 14.76 Å³ per atom (14.74).", "Gap: 0.00 eV (0.00).", "Net moment: 0.00 μB per formula unit (0.00).", "Largest site moment: 4.01 μB (4.00).", "Magnetism: antiferromagnetic, with no net moment. Spins are parallel out to 5.68 Å, and opposed in all of the Mn–Mn pairs at 7.24 Å and in none at 7.29 Å. The spins form (001) layers 3.5 to 6.9 Å apart, two up and two down. The moments within atomic spheres, whose radii are about 0.4 of each atom's shortest bond and so grow with it, are Mn ±4.01, Pt1 ±0.16, Pt2 ±0.18, Pt3 ±0.04 μB.", "This is the lowest state found from ten collinear starts. On the structure relaxed from parallel spins, rougher runs with fewer k-points give the states these energies in meV per Mn, by the share of Mn–Mn pairs that are opposed: this order (none at 3.99 Å, none at 4.64 Å and all at 7.25 Å), −12.0; parallel, 0; all at 3.99 Å, 1/3 at 4.64 Å and none at 7.25 Å, +39; all at 3.99 Å, 1/3 at 4.64 Å and all at 7.25 Å, +40. With each relaxed and with the full k-points, this state lies 16.2 meV per Mn below parallel spins. The list leaves out further states, from +43 up."], "run_times": {"this_calculation": ["VASP, r²SCAN single point (12 atoms, 36 k-points, spin-polarised, light settings): 5.9 min on 4 vCPUs (AMD EPYC).", "VASP, r²SCAN single point, 14 runs (spin-polarised): from 5.6 min (12 atoms, 160 k-points, light settings) to 3.5 h (24 atoms, 90 k-points, light settings) on 16 vCPUs, summing to 9.3 h.", "VASP, r²SCAN single point (24 atoms, 144 k-points, spin-polarised): 30 min on 32 vCPUs (Intel Xeon).", "The learned potential PET-OMat, finite-difference Hessian to precondition DFT's relaxation, 3 runs: from 9 s to 11 s (both of those: 12 atoms) on 4 vCPUs, summing to 29 s.", "VASP, r²SCAN relaxation (12 atoms, 120 k-points, spin-polarised, 2 steps): 15 min on 16 vCPUs (AMD EPYC).", "VASP, r²SCAN relaxation, 2 runs (spin-polarised, 2 steps): 16 min (12 atoms, 288 k-points) and 86 min (24 atoms, 144 k-points) on 32 vCPUs.", "VASP, r²SCAN single point with band energies (24 atoms, 144 k-points, bands at 123 k-points, spin-polarised): 83 min on 32 vCPUs (AMD EPYC).", "Together these used 267 vCPU-hours."]}}], "notes_on_the_results": {"notes": ["By their coarse meshes of k-points, the list's energies can be several meV off.", "Spins are parallel out to 5.69 Å, and opposed in all of the Mn–Mn pairs at 7.25 Å and in none at 7.29 Å. The spins form (001) layers 3.5 to 6.9 Å apart, two up and two down.", "This is the lowest state found from ten collinear starts. The list's distances and energies, per Mn, are from rougher runs with fewer k-points, on the structure relaxed from parallel spins. With the two compared states relaxed and with the full k-points, this state lies 11.2 meV per Mn below parallel spins. The list leaves out further states, from +49 up."]}}